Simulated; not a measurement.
{"material": "amorphous BeTiO₃ on GaN", "family": "amorphous insulators on GaN and silicon carbide", "design": {"channel": "GaN", "host": "Ti", "guest": "Be", "share": 0.5, "nitrogen": 0}, "what": "one periodic stack of amorphous BeTiO₃ and GaN(0001), with two interfaces", "formula": "Be25Ga120Ti25H18N120O84", "method": "Quenched from the melt with the learned potential PET-MAD, and partly relaxed in r²SCAN with the channel's inner planes held. The barriers use this stack's line-up, HSE06 edges for the channel, and dielectric-dependent PBE0 edges for the vibrating glass. The channel is two mirrored halves, whose backs are capped with hydrogen and face each other across a gap.", "check_against_measurements": {"summary": "Barriers for holes were compared with 18 photoemission values from three groups, mostly of simple oxides on GaN. A change of insulator within one group's values was 0.63 eV off, against 1.03 eV for predicting no change, but among the metal oxides alone it was hardly better than predicting no change. Barriers for electrons failed the same check (1.6 eV off, no better than no change), and oxynitrides, the interface's own dipole and the other properties are unchecked.", "properties": {"barrier for holes": {"bar": "missed, with an error in a change of 0.63 eV, where 0.5 was allowed and predicting no change gives 1.03", "least_change_taken_as_resolved": "0.65 eV"}}, "failed": {"barrier for electrons": "an error in a change of 1.63 eV, against a bar of 0.50 and 1.60 for predicting no change"}}, "known_limit": "Against 12 measured cases on GaN and SiC, ten of this method's conduction edges were within about 0.8 eV, as often high as low. MgO's was about 3 eV too low, and that of an oxide of Al and Ti 1.5 eV too high. So a change in the barrier for electrons between insulators was no better than predicting none.", "caveats": ["By our own rule, a cell is partly crystallised if its cations' strongest Bragg peak is over half a perfect crystal's. Glassy ones have 0.15 to 0.4 of it, and some lie between.", "The hybrid's gaps of these glasses can miss those of real films by about 2 eV either way. Silica's is 9.9 eV against a measured 8.9 (Afanas'ev and Stesmans, 2000), and MgO's barriers on GaN are 2.3 eV for holes and 0.1 for electrons, against a measured 1.2 and 2.8 (Supardan and colleagues, 2019)."], "against_photoemission": "This very pair wasn't compared. In the check's TiO₂ on GaN, the insulator's conduction edge over the channel's valence edge is 0.53 eV above one group's measured value, and the barrier for holes is 0.34 eV above one group's measured value. This design may miss by another amount.", "quench_ps": 14.1, "partly_crystallised": false, "strongest_bragg_peak_of_the_cations": 0.204, "barriers_ev": {"electrons": 0.619, "holes": 1.429}, "r2scan_gap_at_one_k_point_ev": 2.303, "largest_force_left_ev_angstrom": 0.126, "structure_from_learned_potential": {"lattice_angstrom": [[9.567, 5.524, 0.0], [-9.567, 5.524, 0.0], [0.0, 0.0, 45.314]], "sites_fractional": [["Ga", 0.9943, 0.4937, 0.6189], ["Ga", 0.1636, 0.8351, 0.6185], ["Ga", 0.9977, 0.9956, 0.6164], ["Ga", 0.1652, 0.3278, 0.6176], ["Ga", 0.331, 0.6659, 0.6237], ["Ga", 0.3359, 0.1644, 0.6197], ["Ga", 0.4995, 0.4963, 0.6233], ["Ga", 0.6619, 0.8361, 0.6183], ["Ga", 0.4911, 0.9931, 0.6193], ["Ga", 0.6649, 0.3303, 0.6179], ["Ga", 0.8345, 0.6656, 0.6183], ["Ga", 0.8331, 0.1624, 0.6184], ["N", 0.164, 0.6637, 0.6076], ["N", 0.3307, 0.9989, 0.6036], ["N", 0.1691, 0.1622, 0.6043], ["N", 0.3336, 0.5004, 0.6078], ["N", 0.4904, 0.8261, 0.6044], ["N", 0.4987, 0.3338, 0.6052], ["N", 0.6643, 0.6661, 0.6074], ["N", 0.8316, 0.9983, 0.6036], ["N", 0.6635, 0.1603, 0.6059], ["N", 0.8306, 0.4976, 0.604], ["N", 0.9966, 0.8295, 0.603], ["N", 0.9986, 0.3299, 0.6043], ["Ga", 0.1675, 0.6666, 0.5631], ["Ga", 0.3332, 0.0003, 0.5616], ["Ga", 0.1678, 0.1659, 0.5616], ["Ga", 0.3346, 0.5015, 0.5634], ["Ga", 0.4978, 0.832, 0.5621], ["Ga", 0.4993, 0.3337, 0.5623], ["Ga", 0.6659, 0.6661, 0.5629], ["Ga", 0.8329, 0.9998, 0.5612], ["Ga", 0.6658, 0.1652, 0.5623], ["Ga", 0.8332, 0.4999, 0.5615], ["Ga", 0.9999, 0.8326, 0.561], ["Ga", 0.9997, 0.3329, 0.5616], ["N", 0.0, 0.5, 0.5477], ["N", 0.1667, 0.8333, 0.5477], ["N", 0.0, 0.0, 0.5477], ["N", 0.1667, 0.3333, 0.5477], ["N", 0.3333, 0.6667, 0.5477], ["N", 0.3333, 0.1667, 0.5477], ["N", 0.5, 0.5, 0.5477], ["N", 0.6667, 0.8333, 0.5477], ["N", 0.5, 0.0, 0.5477], ["N", 0.6667, 0.3333, 0.5477], ["N", 0.8333, 0.6667, 0.5477], ["N", 0.8333, 0.1667, 0.5477], ["Ga", 0.0, 0.5, 0.5045], ["Ga", 0.1667, 0.8333, 0.5045], ["Ga", 0.0, 0.0, 0.5045], ["Ga", 0.1667, 0.3333, 0.5045], ["Ga", 0.3333, 0.6667, 0.5045], ["Ga", 0.3333, 0.1667, 0.5045], ["Ga", 0.5, 0.5, 0.5045], ["Ga", 0.6667, 0.8333, 0.5045], ["Ga", 0.5, 0.0, 0.5045], ["Ga", 0.6667, 0.3333, 0.5045], ["Ga", 0.8333, 0.6667, 0.5045], ["Ga", 0.8333, 0.1667, 0.5045], ["N", 0.1667, 0.6667, 0.4904], ["N", 0.3333, 1.0, 0.4904], ["N", 0.1667, 0.1667, 0.4904], ["N", 0.3333, 0.5, 0.4904], ["N", 0.5, 0.8333, 0.4904], ["N", 0.5, 0.3333, 0.4904], ["N", 0.6667, 0.6667, 0.4904], ["N", 0.8333, 1.0, 0.4904], ["N", 0.6667, 0.1667, 0.4904], ["N", 0.8333, 0.5, 0.4904], ["N", 0.0, 0.8333, 0.4904], ["N", 1.0, 0.3333, 0.4904], ["Ga", 0.1667, 0.6667, 0.4472], ["Ga", 0.3333, 1.0, 0.4472], ["Ga", 0.1667, 0.1667, 0.4472], ["Ga", 0.3333, 0.5, 0.4472], ["Ga", 0.5, 0.8333, 0.4472], ["Ga", 0.5, 0.3333, 0.4472], ["Ga", 0.6667, 0.6667, 0.4472], ["Ga", 0.8333, 1.0, 0.4472], ["Ga", 0.6667, 0.1667, 0.4472], ["Ga", 0.8333, 0.5, 0.4472], ["Ga", 0.0, 0.8333, 0.4472], ["Ga", 1.0, 0.3333, 0.4472], ["N", 0.0, 0.5, 0.4331], ["N", 0.1667, 0.8333, 0.4331], ["N", 0.0, 0.0, 0.4331], ["N", 0.1667, 0.3333, 0.4331], ["N", 0.3333, 0.6667, 0.4331], ["N", 0.3333, 0.1667, 0.4331], ["N", 0.5, 0.5, 0.4331], ["N", 0.6667, 0.8333, 0.4331], ["N", 0.5, 0.0, 0.4331], ["N", 0.6667, 0.3333, 0.4331], ["N", 0.8333, 0.6667, 0.4331], ["N", 0.8333, 0.1667, 0.4331], ["Ga", 0.0, 0.5, 0.3899], ["Ga", 0.1667, 0.8333, 0.3899], ["Ga", 0.0, 0.0, 0.3899], ["Ga", 0.1667, 0.3333, 0.3899], ["Ga", 0.3333, 0.6667, 0.3899], ["Ga", 0.3333, 0.1667, 0.3899], ["Ga", 0.5, 0.5, 0.3899], ["Ga", 0.6667, 0.8333, 0.3899], ["Ga", 0.5, 0.0, 0.3899], ["Ga", 0.6667, 0.3333, 0.3899], ["Ga", 0.8333, 0.6667, 0.3899], ["Ga", 0.8333, 0.1667, 0.3899], ["N", 0.1667, 0.6667, 0.3758], ["N", 0.3333, 1.0, 0.3758], ["N", 0.1667, 0.1667, 0.3758], ["N", 0.3333, 0.5, 0.3758], ["N", 0.5, 0.8333, 0.3758], ["N", 0.5, 0.3333, 0.3758], ["N", 0.6667, 0.6667, 0.3758], ["N", 0.8333, 1.0, 0.3758], ["N", 0.6667, 0.1667, 0.3758], ["N", 0.8333, 0.5, 0.3758], ["N", 0.0, 0.8333, 0.3758], ["N", 1.0, 0.3333, 0.3758], ["H", 0.3333, 1.0, 0.3533], ["H", 0.1667, 0.1667, 0.3533], ["H", 0.3333, 0.5, 0.3533], ["H", 0.5, 0.8333, 0.3533], ["H", 0.6667, 0.6667, 0.3533], ["H", 0.6667, 0.1667, 0.3533], ["H", 0.8333, 0.5, 0.3533], ["H", 0.0, 0.8333, 0.3533], ["H", 1.0, 0.3333, 0.3533], ["Ga", 0.0036, 0.5007, 0.9987], ["Ga", 0.1659, 0.8314, 0.9993], ["Ga", 0.9948, 0.9977, 0.9975], ["Ga", 0.1613, 0.3291, 0.0018], ["Ga", 0.333, 0.6682, 0.0004], ["Ga", 0.3249, 0.1623, 0.0005], ["Ga", 0.4949, 0.4966, 0.0016], ["Ga", 0.6672, 0.8336, 0.0008], ["Ga", 0.4994, 0.9978, 0.0014], ["Ga", 0.6629, 0.3331, 0.0002], ["Ga", 0.8301, 0.6641, 0.0009], ["Ga", 0.8304, 0.1676, 0.9998], ["N", 0.1656, 0.6671, 0.0144], ["N", 0.3319, 0.9977, 0.0139], ["N", 0.1592, 0.1618, 0.0151], ["N", 0.3281, 0.499, 0.0139], ["N", 0.5008, 0.8318, 0.0148], ["N", 0.493, 0.3278, 0.0146], ["N", 0.6638, 0.6646, 0.0149], ["N", 0.8334, 0.0023, 0.014], ["N", 0.6632, 0.1673, 0.0144], ["N", 0.8355, 0.4996, 0.0133], ["N", 0.9986, 0.8329, 0.0128], ["N", 0.9962, 0.3335, 0.0141], ["Ga", 0.1663, 0.6668, 0.0572], ["Ga", 0.3331, 0.9997, 0.0571], ["Ga", 0.1653, 0.1654, 0.0575], ["Ga", 0.3327, 0.5001, 0.0573], ["Ga", 0.5004, 0.833, 0.0576], ["Ga", 0.499, 0.332, 0.0574], ["Ga", 0.6665, 0.6667, 0.0576], ["Ga", 0.8343, 0.0008, 0.057], ["Ga", 0.6665, 0.167, 0.0573], ["Ga", 0.8343, 0.5, 0.0569], ["Ga", 0.0003, 0.8342, 0.0566], ["Ga", 0.9991, 0.3335, 0.0572], ["N", 0.0, 0.5, 0.0714], ["N", 0.1667, 0.8333, 0.0714], ["N", 0.0, 0.0, 0.0714], ["N", 0.1667, 0.3333, 0.0714], ["N", 0.3333, 0.6667, 0.0714], ["N", 0.3333, 0.1667, 0.0714], ["N", 0.5, 0.5, 0.0714], ["N", 0.6667, 0.8333, 0.0714], ["N", 0.5, 0.0, 0.0714], ["N", 0.6667, 0.3333, 0.0714], ["N", 0.8333, 0.6667, 0.0714], ["N", 0.8333, 0.1667, 0.0714], ["Ga", 0.0, 0.5, 0.1146], ["Ga", 0.1667, 0.8333, 0.1146], ["Ga", 0.0, 0.0, 0.1146], ["Ga", 0.1667, 0.3333, 0.1146], ["Ga", 0.3333, 0.6667, 0.1146], ["Ga", 0.3333, 0.1667, 0.1146], ["Ga", 0.5, 0.5, 0.1146], ["Ga", 0.6667, 0.8333, 0.1146], ["Ga", 0.5, 0.0, 0.1146], ["Ga", 0.6667, 0.3333, 0.1146], ["Ga", 0.8333, 0.6667, 0.1146], ["Ga", 0.8333, 0.1667, 0.1146], ["N", 0.1667, 0.6667, 0.1288], ["N", 0.3333, 1.0, 0.1288], ["N", 0.1667, 0.1667, 0.1288], ["N", 0.3333, 0.5, 0.1288], ["N", 0.5, 0.8333, 0.1288], ["N", 0.5, 0.3333, 0.1288], ["N", 0.6667, 0.6667, 0.1288], ["N", 0.8333, 1.0, 0.1288], ["N", 0.6667, 0.1667, 0.1288], ["N", 0.8333, 0.5, 0.1288], ["N", 0.0, 0.8333, 0.1288], ["N", 1.0, 0.3333, 0.1288], ["Ga", 0.1667, 0.6667, 0.1719], ["Ga", 0.3333, 1.0, 0.1719], ["Ga", 0.1667, 0.1667, 0.1719], ["Ga", 0.3333, 0.5, 0.1719], ["Ga", 0.5, 0.8333, 0.1719], ["Ga", 0.5, 0.3333, 0.1719], ["Ga", 0.6667, 0.6667, 0.1719], ["Ga", 0.8333, 1.0, 0.1719], ["Ga", 0.6667, 0.1667, 0.1719], ["Ga", 0.8333, 0.5, 0.1719], ["Ga", 0.0, 0.8333, 0.1719], ["Ga", 1.0, 0.3333, 0.1719], ["N", 0.0, 0.5, 0.1861], ["N", 0.1667, 0.8333, 0.1861], ["N", 0.0, 0.0, 0.1861], ["N", 0.1667, 0.3333, 0.1861], ["N", 0.3333, 0.6667, 0.1861], ["N", 0.3333, 0.1667, 0.1861], ["N", 0.5, 0.5, 0.1861], ["N", 0.6667, 0.8333, 0.1861], ["N", 0.5, 0.0, 0.1861], ["N", 0.6667, 0.3333, 0.1861], ["N", 0.8333, 0.6667, 0.1861], ["N", 0.8333, 0.1667, 0.1861], ["Ga", 0.0, 0.5, 0.2293], ["Ga", 0.1667, 0.8333, 0.2293], ["Ga", 0.0, 0.0, 0.2293], ["Ga", 0.1667, 0.3333, 0.2293], ["Ga", 0.3333, 0.6667, 0.2293], ["Ga", 0.3333, 0.1667, 0.2293], ["Ga", 0.5, 0.5, 0.2293], ["Ga", 0.6667, 0.8333, 0.2293], ["Ga", 0.5, 0.0, 0.2293], ["Ga", 0.6667, 0.3333, 0.2293], ["Ga", 0.8333, 0.6667, 0.2293], ["Ga", 0.8333, 0.1667, 0.2293], ["N", 0.1667, 0.6667, 0.2434], ["N", 0.3333, 1.0, 0.2434], ["N", 0.1667, 0.1667, 0.2434], ["N", 0.3333, 0.5, 0.2434], ["N", 0.5, 0.8333, 0.2434], ["N", 0.5, 0.3333, 0.2434], ["N", 0.6667, 0.6667, 0.2434], ["N", 0.8333, 1.0, 0.2434], ["N", 0.6667, 0.1667, 0.2434], ["N", 0.8333, 0.5, 0.2434], ["N", 0.0, 0.8333, 0.2434], ["N", 1.0, 0.3333, 0.2434], ["H", 0.3333, 1.0, 0.2659], ["H", 0.1667, 0.1667, 0.2659], ["H", 0.3333, 0.5, 0.2659], ["H", 0.5, 0.8333, 0.2659], ["H", 0.6667, 0.6667, 0.2659], ["H", 0.6667, 0.1667, 0.2659], ["H", 0.8333, 0.5, 0.2659], ["H", 0.0, 0.8333, 0.2659], ["H", 1.0, 0.3333, 0.2659], ["O", 0.9145, 0.1219, 0.7989], ["O", 0.4324, 0.9507, 0.6581], ["O", 0.3911, 0.8129, 0.7935], ["O", 0.6411, 0.7706, 0.8619], ["O", 0.5097, 0.3628, 0.9073], ["O", 0.544, 0.8981, 0.7045], ["Ti", 0.1275, 0.9548, 0.7253], ["O", 0.6623, 0.3671, 0.9607], ["O", 0.2634, 0.1195, 0.9616], ["O", 0.9692, 0.969, 0.6567], ["Be", 0.2706, 0.2822, 0.7852], ["O", 0.8425, 0.3293, 0.7046], ["O", 0.6434, 0.1266, 0.7991], ["O", 0.6757, 0.3362, 0.6584], ["Be", 0.1369, 0.1437, 0.9492], ["Ti", 0.68, 0.7017, 0.7736], ["Ti", 0.2735, 0.6122, 0.8654], ["O", 0.6061, 0.3395, 0.818], ["Be", 0.9753, 0.4647, 0.7237], ["O", 0.883, 0.6782, 0.6583], ["O", 0.8074, 0.6651, 0.9595], ["O", 0.3575, 0.8214, 0.9136], ["Be", 0.1407, 0.6005, 0.8095], ["O", 0.0697, 0.263, 0.712], ["O", 0.2929, 0.0307, 0.9129], ["Be", 0.5533, 0.6252, 0.8451], ["O", 0.8844, 0.5604, 0.8492], ["Be", 0.6323, 0.4541, 0.8864], ["O", 0.6536, 0.6708, 0.9173], ["O", 0.6193, 0.8187, 0.7564], ["O", 0.4081, 0.2815, 0.7766], ["O", 0.1904, 0.2251, 0.9144], ["Be", 0.9521, 0.4648, 0.8444], ["O", 0.5622, 0.1615, 0.7078], ["O", 0.9549, 0.588, 0.712], ["O", 0.3319, 0.7943, 0.8519], ["O", 0.8363, 0.605, 0.7925], ["Ti", 0.5071, 0.191, 0.7894], ["O", 0.9911, 0.9939, 0.9553], ["O", 0.6154, 0.6203, 0.811], ["O", 0.0576, 0.5247, 0.9583], ["Be", 0.2438, 0.9867, 0.9449], ["Ti", 0.01, 0.0402, 0.7872], ["O", 0.6317, 0.3075, 0.7581], ["O", 0.1782, 0.1712, 0.8082], ["Ti", 0.3358, 0.2069, 0.8994], ["O", 0.3888, 0.5663, 0.8513], ["O", 0.9703, 0.853, 0.7039], ["Be", 0.0025, 0.8428, 0.6683], ["Ti", 0.5522, 0.5381, 0.7026], ["Be", 0.1089, 0.4342, 0.7589], ["O", 0.1364, 0.2887, 0.9618], ["O", 0.2866, 0.9602, 0.7066], ["O", 0.4961, 0.0626, 0.8746], ["O", 0.6734, 0.4602, 0.7022], ["Ti", 0.3326, 0.9209, 0.8827], ["Ti", 0.0062, 0.7695, 0.7899], ["O", 0.6399, 0.549, 0.8613], ["O", 0.352, 0.6867, 0.6664], ["O", 0.6925, 0.1084, 0.9136], ["O", 0.3781, 0.1545, 0.6598], ["Ti", 0.9187, 0.6533, 0.8862], ["Ti", 0.2281, 0.2848, 0.727], ["Be", 0.6765, 0.9338, 0.7257], ["Be", 0.3074, 0.8517, 0.8178], ["Be", 0.6394, 0.0783, 0.8824], ["Be", 0.8817, 0.3037, 0.6736], ["O", 0.1414, 0.2803, 0.6565], ["O", 0.9297, 0.3675, 0.7554], ["Be", 0.7549, 0.0028, 0.6744], ["O", 0.5034, 0.4737, 0.6637], ["O", 0.3404, 0.7025, 0.9603], ["O", 0.8639, 0.3149, 0.8359], ["O", 0.9535, 0.4492, 0.6583], ["O", 0.1145, 0.5294, 0.8409], ["Be", 0.292, 0.7099, 0.7686], ["O", 0.1553, 0.8803, 0.6573], ["O", 0.1766, 0.1219, 0.6995], ["O", 0.9735, 0.2864, 0.911], ["O", 0.6597, 0.911, 0.8121], ["O", 0.8154, 0.9817, 0.7039], ["Be", 0.6503, 0.0841, 0.946], ["Be", 0.3092, 0.9814, 0.6695], ["Be", 0.4934, 0.8557, 0.6707], ["O", 0.177, 0.5655, 0.7798], ["O", 0.2067, 0.3503, 0.7636], ["O", 0.0393, 0.921, 0.8145], ["Be", 0.6645, 0.897, 0.8462], ["O", 0.3135, 0.2009, 0.8612], ["Ti", 0.7137, 0.519, 0.8238], ["O", 0.4973, 0.4888, 0.9615], ["O", 0.7984, 0.172, 0.9603], ["O", 0.699, 0.8502, 0.9606], ["O", 0.6812, 0.7143, 0.7013], ["Ti", 0.8445, 0.5202, 0.6821], ["O", 0.1819, 0.9198, 0.8617], ["O", 0.1336, 0.5074, 0.7227], ["O", 0.103, 0.8355, 0.7561], ["O", 0.6926, 0.0652, 0.7456], ["O", 0.8707, 0.8463, 0.7731], ["O", 0.3533, 0.0284, 0.8143], ["Ti", 0.8038, 0.8063, 0.9385], ["Ti", 0.7524, 0.2528, 0.7407], ["Ti", 0.0399, 0.142, 0.6805], ["O", 0.6407, 0.8892, 0.6554], ["Ti", 0.2981, 0.6263, 0.7071], ["O", 0.1826, 0.834, 0.9576], ["Be", 0.8385, 0.1997, 0.927], ["O", 0.8496, 0.1576, 0.6609], ["O", 0.4504, 0.0283, 0.7613], ["Be", 0.8236, 0.8448, 0.7031], ["Ti", 0.1405, 0.3622, 0.9242], ["O", 0.7215, 0.0474, 0.8583], ["O", 0.5982, 0.5461, 0.751], ["Ti", 0.5251, 0.2758, 0.6854], ["O", 0.0785, 0.6818, 0.903], ["Be", 0.5256, 0.3738, 0.7504], ["Be", 0.4284, 0.8437, 0.9443], ["Ti", 0.2219, 0.0513, 0.8341], ["Ti", 0.7894, 0.1453, 0.8226], ["O", 0.8762, 0.7906, 0.893], ["Be", 0.7068, 0.7164, 0.8844], ["O", 0.3359, 0.7604, 0.7364], ["O", 0.1397, 0.7424, 0.8096], ["Ti", 0.1762, 0.6701, 0.9357], ["O", 0.3673, 0.5114, 0.7142], ["O", 0.5111, 0.9857, 0.9603], ["O", 0.7702, 0.5081, 0.9046], ["O", 0.4304, 0.3222, 0.719], ["Ti", 0.4467, 0.9776, 0.7235], ["O", 0.2238, 0.5389, 0.9061], ["Ti", 0.6325, 0.489, 0.9406], ["Ti", 0.5732, 0.9362, 0.7815], ["O", 0.117, 0.0885, 0.7516]]}, "structure_after_r2scan": {"lattice_angstrom": [[9.567, 5.524, 0.0], [-9.567, 5.524, 0.0], [0.0, 0.0, 45.314]], "sites_fractional": [["Ga", 0.9962, 0.4947, 0.6186], ["Ga", 0.1665, 0.8364, 0.6183], ["Ga", 0.9994, 0.9966, 0.617], ["Ga", 0.1646, 0.3278, 0.6182], ["Ga", 0.3343, 0.6688, 0.6232], ["Ga", 0.338, 0.1658, 0.6195], ["Ga", 0.5016, 0.4966, 0.6234], ["Ga", 0.6652, 0.8374, 0.6182], ["Ga", 0.4943, 0.9957, 0.6187], ["Ga", 0.6677, 0.3322, 0.6177], ["Ga", 0.8374, 0.6666, 0.6185], ["Ga", 0.8333, 0.1622, 0.6193], ["N", 0.1664, 0.665, 0.6074], ["N", 0.333, 0.0005, 0.6035], ["N", 0.1703, 0.1636, 0.6049], ["N", 0.3347, 0.5005, 0.6084], ["N", 0.4935, 0.8282, 0.6043], ["N", 0.501, 0.335, 0.6052], ["N", 0.6663, 0.6663, 0.6076], ["N", 0.8345, 0.0002, 0.6039], ["N", 0.6659, 0.1625, 0.6057], ["N", 0.833, 0.4992, 0.6039], ["N", 0.9991, 0.8314, 0.6031], ["N", 0.9988, 0.3296, 0.6045], ["Ga", 0.1676, 0.6667, 0.563], ["Ga", 0.3334, 0.0005, 0.5614], ["Ga", 0.1678, 0.166, 0.5619], ["Ga", 0.3345, 0.5013, 0.5635], ["Ga", 0.4982, 0.8323, 0.562], ["Ga", 0.4997, 0.3339, 0.5623], ["Ga", 0.6662, 0.6661, 0.5631], ["Ga", 0.8334, 0.0004, 0.5614], ["Ga", 0.6664, 0.1656, 0.5622], ["Ga", 0.8334, 0.5002, 0.5615], ["Ga", 1.0, 0.833, 0.5611], ["Ga", 0.9995, 0.3326, 0.5618], ["N", 0.0, 0.5, 0.5477], ["N", 0.1667, 0.8333, 0.5477], ["N", 0.0, 0.0, 0.5477], ["N", 0.1667, 0.3333, 0.5477], ["N", 0.3333, 0.6667, 0.5477], ["N", 0.3333, 0.1667, 0.5477], ["N", 0.5, 0.5, 0.5477], ["N", 0.6667, 0.8333, 0.5477], ["N", 0.5, 0.0, 0.5477], ["N", 0.6667, 0.3333, 0.5477], ["N", 0.8333, 0.6667, 0.5477], ["N", 0.8333, 0.1667, 0.5477], ["Ga", 0.0, 0.5, 0.5045], ["Ga", 0.1667, 0.8333, 0.5045], ["Ga", 0.0, 0.0, 0.5045], ["Ga", 0.1667, 0.3333, 0.5045], ["Ga", 0.3333, 0.6667, 0.5045], ["Ga", 0.3333, 0.1667, 0.5045], ["Ga", 0.5, 0.5, 0.5045], ["Ga", 0.6667, 0.8333, 0.5045], ["Ga", 0.5, 0.0, 0.5045], ["Ga", 0.6667, 0.3333, 0.5045], ["Ga", 0.8333, 0.6667, 0.5045], ["Ga", 0.8333, 0.1667, 0.5045], ["N", 0.1667, 0.6667, 0.4904], ["N", 0.3333, 1.0, 0.4904], ["N", 0.1667, 0.1667, 0.4904], ["N", 0.3333, 0.5, 0.4904], ["N", 0.5, 0.8333, 0.4904], ["N", 0.5, 0.3333, 0.4904], ["N", 0.6667, 0.6667, 0.4904], ["N", 0.8333, 1.0, 0.4904], ["N", 0.6667, 0.1667, 0.4904], ["N", 0.8333, 0.5, 0.4904], ["N", 0.0, 0.8333, 0.4904], ["N", 1.0, 0.3333, 0.4904], ["Ga", 0.1667, 0.6667, 0.4472], ["Ga", 0.3333, 1.0, 0.4472], ["Ga", 0.1667, 0.1667, 0.4472], ["Ga", 0.3333, 0.5, 0.4472], ["Ga", 0.5, 0.8333, 0.4472], ["Ga", 0.5, 0.3333, 0.4472], ["Ga", 0.6667, 0.6667, 0.4472], ["Ga", 0.8333, 1.0, 0.4472], ["Ga", 0.6667, 0.1667, 0.4472], ["Ga", 0.8333, 0.5, 0.4472], ["Ga", 0.0, 0.8333, 0.4472], ["Ga", 1.0, 0.3333, 0.4472], ["N", 0.0, 0.5, 0.4331], ["N", 0.1667, 0.8333, 0.4331], ["N", 0.0, 0.0, 0.4331], ["N", 0.1667, 0.3333, 0.4331], ["N", 0.3333, 0.6667, 0.4331], ["N", 0.3333, 0.1667, 0.4331], ["N", 0.5, 0.5, 0.4331], ["N", 0.6667, 0.8333, 0.4331], ["N", 0.5, 0.0, 0.4331], ["N", 0.6667, 0.3333, 0.4331], ["N", 0.8333, 0.6667, 0.4331], ["N", 0.8333, 0.1667, 0.4331], ["Ga", 0.0, 0.5, 0.3899], ["Ga", 0.1667, 0.8333, 0.3899], ["Ga", 0.0, 0.0, 0.3899], ["Ga", 0.1667, 0.3333, 0.3899], ["Ga", 0.3333, 0.6667, 0.3899], ["Ga", 0.3333, 0.1667, 0.3899], ["Ga", 0.5, 0.5, 0.3899], ["Ga", 0.6667, 0.8333, 0.3899], ["Ga", 0.5, 0.0, 0.3899], ["Ga", 0.6667, 0.3333, 0.3899], ["Ga", 0.8333, 0.6667, 0.3899], ["Ga", 0.8333, 0.1667, 0.3899], ["N", 0.1667, 0.6667, 0.3758], ["N", 0.3333, 1.0, 0.3758], ["N", 0.1667, 0.1667, 0.3758], ["N", 0.3333, 0.5, 0.3758], ["N", 0.5, 0.8333, 0.3758], ["N", 0.5, 0.3333, 0.3758], ["N", 0.6667, 0.6667, 0.3758], ["N", 0.8333, 1.0, 0.3758], ["N", 0.6667, 0.1667, 0.3758], ["N", 0.8333, 0.5, 0.3758], ["N", 0.0, 0.8333, 0.3758], ["N", 1.0, 0.3333, 0.3758], ["H", 0.3333, 1.0, 0.3533], ["H", 0.1667, 0.1667, 0.3533], ["H", 0.3333, 0.5, 0.3533], ["H", 0.5, 0.8333, 0.3533], ["H", 0.6667, 0.6667, 0.3533], ["H", 0.6667, 0.1667, 0.3533], ["H", 0.8333, 0.5, 0.3533], ["H", 0.0, 0.8333, 0.3533], ["H", 1.0, 0.3333, 0.3533], ["Ga", 0.0066, 0.5043, 0.9987], ["Ga", 0.1696, 0.8345, 0.9988], ["Ga", 0.9982, 0.0012, 0.9974], ["Ga", 0.1649, 0.3323, 0.0014], ["Ga", 0.3366, 0.6716, 0.0001], ["Ga", 0.328, 0.1646, 0.0006], ["Ga", 0.4985, 0.4996, 0.0012], ["Ga", 0.6704, 0.8362, 0.0008], ["Ga", 0.503, 0.0004, 0.0009], ["Ga", 0.666, 0.3361, 0.0001], ["Ga", 0.8331, 0.6674, 0.0009], ["Ga", 0.8337, 0.1704, 0.0001], ["N", 0.1694, 0.6704, 0.0143], ["N", 0.3353, 0.0001, 0.0138], ["N", 0.1623, 0.1649, 0.0149], ["N", 0.3317, 0.502, 0.0136], ["N", 0.504, 0.8348, 0.0147], ["N", 0.4961, 0.3307, 0.0145], ["N", 0.6668, 0.6673, 0.0149], ["N", 0.8365, 0.0049, 0.0141], ["N", 0.6661, 0.1699, 0.0143], ["N", 0.8383, 0.5025, 0.0133], ["N", 0.0022, 0.8359, 0.0126], ["N", 0.0001, 0.3368, 0.0139], ["Ga", 0.1668, 0.6673, 0.0571], ["Ga", 0.3336, 0.9998, 0.057], ["Ga", 0.1655, 0.1657, 0.0574], ["Ga", 0.333, 0.5005, 0.0572], ["Ga", 0.5007, 0.8335, 0.0575], ["Ga", 0.4993, 0.3325, 0.0573], ["Ga", 0.6667, 0.667, 0.0576], ["Ga", 0.8346, 0.0011, 0.057], ["Ga", 0.6665, 0.1672, 0.0572], ["Ga", 0.8346, 0.5004, 0.0569], ["Ga", 0.0009, 0.8345, 0.0565], ["Ga", 0.9997, 0.334, 0.0571], ["N", 0.0, 0.5, 0.0714], ["N", 0.1667, 0.8333, 0.0714], ["N", 0.0, 0.0, 0.0714], ["N", 0.1667, 0.3333, 0.0714], ["N", 0.3333, 0.6667, 0.0714], ["N", 0.3333, 0.1667, 0.0714], ["N", 0.5, 0.5, 0.0714], ["N", 0.6667, 0.8333, 0.0714], ["N", 0.5, 0.0, 0.0714], ["N", 0.6667, 0.3333, 0.0714], ["N", 0.8333, 0.6667, 0.0714], ["N", 0.8333, 0.1667, 0.0714], ["Ga", 0.0, 0.5, 0.1146], ["Ga", 0.1667, 0.8333, 0.1146], ["Ga", 0.0, 0.0, 0.1146], ["Ga", 0.1667, 0.3333, 0.1146], ["Ga", 0.3333, 0.6667, 0.1146], ["Ga", 0.3333, 0.1667, 0.1146], ["Ga", 0.5, 0.5, 0.1146], ["Ga", 0.6667, 0.8333, 0.1146], ["Ga", 0.5, 0.0, 0.1146], ["Ga", 0.6667, 0.3333, 0.1146], ["Ga", 0.8333, 0.6667, 0.1146], ["Ga", 0.8333, 0.1667, 0.1146], ["N", 0.1667, 0.6667, 0.1288], ["N", 0.3333, 1.0, 0.1288], ["N", 0.1667, 0.1667, 0.1288], ["N", 0.3333, 0.5, 0.1288], ["N", 0.5, 0.8333, 0.1288], ["N", 0.5, 0.3333, 0.1288], ["N", 0.6667, 0.6667, 0.1288], ["N", 0.8333, 1.0, 0.1288], ["N", 0.6667, 0.1667, 0.1288], ["N", 0.8333, 0.5, 0.1288], ["N", 0.0, 0.8333, 0.1288], ["N", 1.0, 0.3333, 0.1288], ["Ga", 0.1667, 0.6667, 0.1719], ["Ga", 0.3333, 1.0, 0.1719], ["Ga", 0.1667, 0.1667, 0.1719], ["Ga", 0.3333, 0.5, 0.1719], ["Ga", 0.5, 0.8333, 0.1719], ["Ga", 0.5, 0.3333, 0.1719], ["Ga", 0.6667, 0.6667, 0.1719], ["Ga", 0.8333, 1.0, 0.1719], ["Ga", 0.6667, 0.1667, 0.1719], ["Ga", 0.8333, 0.5, 0.1719], ["Ga", 0.0, 0.8333, 0.1719], ["Ga", 1.0, 0.3333, 0.1719], ["N", 0.0, 0.5, 0.1861], ["N", 0.1667, 0.8333, 0.1861], ["N", 0.0, 0.0, 0.1861], ["N", 0.1667, 0.3333, 0.1861], ["N", 0.3333, 0.6667, 0.1861], ["N", 0.3333, 0.1667, 0.1861], ["N", 0.5, 0.5, 0.1861], ["N", 0.6667, 0.8333, 0.1861], ["N", 0.5, 0.0, 0.1861], ["N", 0.6667, 0.3333, 0.1861], ["N", 0.8333, 0.6667, 0.1861], ["N", 0.8333, 0.1667, 0.1861], ["Ga", 0.0, 0.5, 0.2293], ["Ga", 0.1667, 0.8333, 0.2293], ["Ga", 0.0, 0.0, 0.2293], ["Ga", 0.1667, 0.3333, 0.2293], ["Ga", 0.3333, 0.6667, 0.2293], ["Ga", 0.3333, 0.1667, 0.2293], ["Ga", 0.5, 0.5, 0.2293], ["Ga", 0.6667, 0.8333, 0.2293], ["Ga", 0.5, 0.0, 0.2293], ["Ga", 0.6667, 0.3333, 0.2293], ["Ga", 0.8333, 0.6667, 0.2293], ["Ga", 0.8333, 0.1667, 0.2293], ["N", 0.1667, 0.6667, 0.2434], ["N", 0.3333, 1.0, 0.2434], ["N", 0.1667, 0.1667, 0.2434], ["N", 0.3333, 0.5, 0.2434], ["N", 0.5, 0.8333, 0.2434], ["N", 0.5, 0.3333, 0.2434], ["N", 0.6667, 0.6667, 0.2434], ["N", 0.8333, 1.0, 0.2434], ["N", 0.6667, 0.1667, 0.2434], ["N", 0.8333, 0.5, 0.2434], ["N", 0.0, 0.8333, 0.2434], ["N", 1.0, 0.3333, 0.2434], ["H", 0.3333, 1.0, 0.2659], ["H", 0.1667, 0.1667, 0.2659], ["H", 0.3333, 0.5, 0.2659], ["H", 0.5, 0.8333, 0.2659], ["H", 0.6667, 0.6667, 0.2659], ["H", 0.6667, 0.1667, 0.2659], ["H", 0.8333, 0.5, 0.2659], ["H", 0.0, 0.8333, 0.2659], ["H", 1.0, 0.3333, 0.2659], ["O", 0.9374, 0.1394, 0.7994], ["O", 0.4427, 0.9615, 0.658], ["O", 0.4183, 0.8388, 0.7925], ["O", 0.6669, 0.7943, 0.8615], ["O", 0.5216, 0.3765, 0.9068], ["O", 0.5823, 0.9375, 0.7021], ["Ti", 0.1375, 0.9526, 0.7244], ["O", 0.6669, 0.3704, 0.9605], ["O", 0.2696, 0.1231, 0.9616], ["O", 0.9744, 0.9688, 0.6575], ["Be", 0.2917, 0.3013, 0.7869], ["O", 0.8563, 0.3397, 0.7049], ["O", 0.6678, 0.1505, 0.7987], ["O", 0.6816, 0.343, 0.6582], ["Be", 0.1447, 0.1474, 0.9491], ["Ti", 0.699, 0.7219, 0.7733], ["Ti", 0.298, 0.6341, 0.8665], ["O", 0.6275, 0.3578, 0.8186], ["Be", 0.9928, 0.4741, 0.7255], ["O", 0.8942, 0.6814, 0.658], ["O", 0.8129, 0.6709, 0.9596], ["O", 0.371, 0.825, 0.9123], ["Be", 0.1737, 0.6217, 0.8093], ["O", 0.0789, 0.2613, 0.7141], ["O", 0.3143, 0.0419, 0.9135], ["Be", 0.5776, 0.6492, 0.8445], ["O", 0.9061, 0.5796, 0.8494], ["Be", 0.6457, 0.4704, 0.8865], ["O", 0.6626, 0.6811, 0.9166], ["O", 0.6419, 0.8396, 0.7553], ["O", 0.4276, 0.3029, 0.7779], ["O", 0.2012, 0.2264, 0.914], ["Be", 0.9797, 0.4901, 0.844], ["O", 0.5694, 0.1803, 0.7077], ["O", 0.9767, 0.5978, 0.7115], ["O", 0.3559, 0.8133, 0.8513], ["O", 0.8572, 0.6181, 0.7929], ["Ti", 0.5292, 0.2134, 0.7891], ["O", 0.9969, 0.0008, 0.9554], ["O", 0.6376, 0.6406, 0.8109], ["O", 0.0616, 0.5352, 0.9586], ["Be", 0.2584, 0.9939, 0.945], ["Ti", 0.0294, 0.0528, 0.7885], ["O", 0.6415, 0.3278, 0.7579], ["O", 0.1975, 0.1854, 0.8089], ["Ti", 0.352, 0.2155, 0.8992], ["O", 0.4134, 0.5893, 0.8519], ["O", 0.9797, 0.8517, 0.7036], ["Be", 0.0125, 0.8451, 0.6679], ["Ti", 0.5693, 0.5567, 0.7022], ["Be", 0.1719, 0.4657, 0.7585], ["O", 0.1485, 0.2964, 0.9612], ["O", 0.2989, 0.9686, 0.7061], ["O", 0.5154, 0.0818, 0.8743], ["O", 0.685, 0.4704, 0.7024], ["Ti", 0.354, 0.9362, 0.8824], ["Ti", 0.0262, 0.7813, 0.7903], ["O", 0.6615, 0.5709, 0.8617], ["O", 0.3601, 0.6997, 0.666], ["O", 0.705, 0.1194, 0.9136], ["O", 0.3827, 0.1617, 0.6597], ["Ti", 0.9307, 0.6639, 0.8869], ["Ti", 0.2284, 0.262, 0.7286], ["Be", 0.7023, 0.9563, 0.7267], ["Be", 0.3321, 0.8724, 0.817], ["Be", 0.6585, 0.0976, 0.8819], ["Be", 0.8825, 0.308, 0.6735], ["O", 0.1297, 0.2783, 0.6571], ["O", 0.9277, 0.3896, 0.7568], ["Be", 0.7365, 0.005, 0.6777], ["O", 0.5068, 0.4699, 0.6642], ["O", 0.3483, 0.7068, 0.9599], ["O", 0.8917, 0.3401, 0.8353], ["O", 0.9587, 0.453, 0.6581], ["O", 0.1418, 0.5523, 0.8411], ["Be", 0.3229, 0.7369, 0.7676], ["O", 0.1649, 0.8845, 0.6571], ["O", 0.1766, 0.1167, 0.6991], ["O", 0.9849, 0.2913, 0.9116], ["O", 0.6838, 0.9314, 0.8115], ["O", 0.8331, 0.9929, 0.7037], ["Be", 0.6587, 0.0923, 0.9458], ["Be", 0.3188, 0.99, 0.6691], ["Be", 0.5026, 0.8652, 0.6696], ["O", 0.2184, 0.5898, 0.7801], ["O", 0.2302, 0.362, 0.7639], ["O", 0.06, 0.9341, 0.8151], ["Be", 0.6897, 0.9205, 0.8456], ["O", 0.3346, 0.2167, 0.8611], ["Ti", 0.7347, 0.5376, 0.8239], ["O", 0.5056, 0.4964, 0.9611], ["O", 0.8057, 0.179, 0.9607], ["O", 0.7027, 0.8544, 0.9607], ["O", 0.7015, 0.7259, 0.696], ["Ti", 0.8582, 0.5279, 0.683], ["O", 0.2037, 0.9352, 0.8622], ["O", 0.1517, 0.5114, 0.7255], ["O", 0.1166, 0.8378, 0.7557], ["O", 0.7194, 0.0862, 0.7463], ["O", 0.8908, 0.8613, 0.7742], ["O", 0.3736, 0.0451, 0.814], ["Ti", 0.8097, 0.8129, 0.9386], ["Ti", 0.7648, 0.2723, 0.7411], ["Ti", 0.033, 0.141, 0.6817], ["O", 0.6453, 0.8908, 0.655], ["Ti", 0.3087, 0.6426, 0.7065], ["O", 0.1941, 0.8409, 0.9572], ["Be", 0.8495, 0.2078, 0.9277], ["O", 0.842, 0.1591, 0.662], ["O", 0.4752, 0.051, 0.7603], ["Be", 0.8409, 0.8573, 0.6991], ["Ti", 0.1546, 0.3655, 0.9231], ["O", 0.7419, 0.0704, 0.8577], ["O", 0.618, 0.5672, 0.7504], ["Ti", 0.5318, 0.2931, 0.6839], ["O", 0.0901, 0.6892, 0.9029], ["Be", 0.536, 0.3925, 0.7506], ["Be", 0.438, 0.8476, 0.9435], ["Ti", 0.2427, 0.0655, 0.8341], ["Ti", 0.8144, 0.1703, 0.8223], ["O", 0.8904, 0.802, 0.8941], ["Be", 0.7233, 0.7303, 0.8841], ["O", 0.3592, 0.7838, 0.7347], ["O", 0.1653, 0.7598, 0.8091], ["Ti", 0.1847, 0.6725, 0.9355], ["O", 0.4111, 0.5692, 0.7146], ["O", 0.5185, 0.9905, 0.9597], ["O", 0.7815, 0.5175, 0.9049], ["O", 0.434, 0.3392, 0.7197], ["Ti", 0.4671, 0.999, 0.7223], ["O", 0.2336, 0.5448, 0.9066], ["Ti", 0.6417, 0.4956, 0.9407], ["Ti", 0.6012, 0.9616, 0.7809], ["O", 0.1384, 0.0912, 0.7526]]}, "definitions": "The barrier for holes is the channel's valence edge less the insulator's, and that for electrons is the insulator's conduction edge less the channel's. By our own rule, the glass's valence edge passes over one filled level for every 20 anions, which in oxides usually puts it 0.2 to 0.7 eV under the highest, and with nitrogen can put it further. Its conduction edge passes over up to as many empty levels that are spread over fewer than ten atoms.", "run_times": ["r²SCAN and HSE06 on the channel's crystal (4 atoms): 11 s on 16 vCPUs (Intel Xeon).", "melt, quench and vibrations of the glass with PET-MAD, 6 runs (120 atoms): 2,001 to 2,997 s each on 4 vCPUs (AMD EPYC, Intel Xeon).", "r²SCAN relaxation of the glass in the DFT code, 6 runs (120 atoms): 255 to 1,014 s each on 16 vCPUs (AMD EPYC, Intel Xeon).", "levels of the glass in the DFT code, once with HSE06 and twice with dielectric-dependent PBE0, 6 runs (120 atoms): 254 to 688 s each on 16 vCPUs (AMD EPYC, Intel Xeon).", "melt and quench of the insulator on the channel with PET-MAD, 10 runs (302 atoms): 736 to 1,907 s each on 16 vCPUs (AMD EPYC, Intel Xeon).", "r²SCAN relaxation of the stack in the DFT code, 10 runs (392 atoms): 367 to 690 s each on 16 vCPUs (AMD EPYC, Intel Xeon)."]}